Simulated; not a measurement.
{"formula": "YScIn2Te4", "space_group": "P2/m", "property": "band gap", "method": {"name": "HSE06, without phonons or spin–orbit coupling, but for the values that name the coupling", "program": "dft", "known_error": "In our tests HSE06 closed several narrow gaps, of up to 0.3 eV, and an optical one of 0.75 eV. A zero can also be false where the real crystal has a lower symmetry."}, "notes": ["The calculation keeps the crystal's symmetry, so it could miss a gap that needs orbitals or charges to order, or atoms to pair."], "caution": "The crystal's structure or ground state is in some doubt; see the notes after the results.", "values": {"band_gap_eV": 0.0, "band_gap_with_spin_orbit_eV": 0.0}, "structure": {"cell": {"a": 7.435, "b": 4.287, "c": 8.314, "beta": 107.25}, "sites": [["Y", "1a", 0, 0, 0], ["Sc", "1e", 0.5, 0.5, 0], ["In", "1f", 0, 0.5, 0.5], ["In", "1g", 0.5, 0, 0.5], ["Te", "2m", 0.2725, 0, 0.786], ["Te", "2n", 0.2504, 0.5, 0.2202]], "relaxed_in": "r²SCAN+rVV10", "starting_structure": "a calculated one from the Alexandria database"}, "ground_state": {"method": "r²SCAN+rVV10", "program": "dft", "energy_above_hull_meV_per_atom": 27, "band_gap_eV": 0.0, "band_gap_with_spin_orbit_eV": 0.0, "magnetic_order": "none"}, "notes_on_the_results": {"notes": ["The valence and conduction bands overlap, by at least 0.14 eV.", "When HSE06 is made self-consistent with spin–orbit coupling, any gap is still under 0.05 eV.", "The remaining notes are on the crystal's structure and ground state.", "The ground state's bands, in r²SCAN+rVV10, touch or overlap only slightly, and that functional can close a real gap."]}, "run_times": {"this_property": ["HSE06 single point with band energies (8 atoms, 72 k-points, bands at 6 k-points): 25 s on 16 vCPUs (AMD EPYC).", "HSE06+SOC single point with band energies (8 atoms, 72 k-points, bands at 3 k-points): 2.2 min on 32 vCPUs (AMD EPYC).", "Together these used 79 vCPU-minutes."]}}